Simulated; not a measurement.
{"formula": "La4AgN2", "space_group": "Cmcm", "property": "orbital make-up of the electronic states", "method": {"name": "r²SCAN, with Löwdin's projections of the states", "program": "our DFT code", "known_error": "In our tests on 61 crystals, our DFT code and VASP agreed within 0.05 eV on a centre and 1 point on a share nine times in ten, but another choice of orbitals often changes a share by 10 to 60% of itself, and typically moves a centre by 0.1 eV, or by 0.3 for an early metal's d and 0.7 for a metal's p."}, "notes": ["Our DFT code projects the states on free atoms' orbitals, made orthogonal by Löwdin's method, and our own script averages over energy, so counts and shares are approximate.", "A shell's centre is the mean energy of the middle 80% of its filled states, over all its element's atoms, and its marks are the means around their 10% and 90% points. Its count includes its share of the bonds, so a formally empty shell has one too.", "What a shell has below the lowest energy that is counted, as in the 2s bands of N, O and F, is left out, so its count can be short.", "Energies are from the Fermi level, and states are counted down to −12 eV. A shell may have gaps between its marks, so its centre is a mean and needn't be a level. Weight in a distant band can pull a mark far out, and the centre too.", "Densities of states are of both spins, and are converged to about 5%, except beside narrow peaks and in dips. Those at the Fermi level are averaged over about 0.1 eV, so beside a steep edge they take in its tail.", "The rest of the states lies in shells that aren't named, such as most elements' outer s, or in no orbital, as between the atoms. Most metals' empty p shells aren't projected on, so their neighbours' counts and shares take in part of that weight.", "The d shell of La is wide enough to take in part of the neighbours' states, so its weight in the filled states and at the Fermi level can be too high.", "The f shell of La is empty in the free atom, so its count is mixed in from other states, and its weight in the filled states and at the Fermi level depends much on the projection.", "The remaining notes are on the crystal's structure and ground state.", "r²SCAN can give a metal moments that are too large, or that the real one lacks, and can choose the wrong order."], "caution": "The crystal's structure or ground state is in some doubt; see the notes after the results.", "structure": {"cell": {"a": 3.762, "b": 12.811, "c": 14.029}, "sites": [["La", "4a", 0, 0, 0], ["La", "4c", 0, 0.4267, 0.25], ["La", "8f", 0, 0.2592, 0.6058], ["Ag", "4c", 0, 0.1127, 0.25], ["N", "8f", 0, 0.3592, 0.0482]], "relaxed_in": "r²SCAN", "starting_structure": "a calculated one from the Alexandria database"}, "values": {"filled_shells": {"La 5d": {"electrons_per_atom": 1.9, "centre_eV": -1.81, "lower_mark_eV": -3.8, "upper_mark_eV": -0.2}, "La 4f": {"electrons_per_atom": 0.2, "centre_eV": -1.95, "lower_mark_eV": -3.7, "upper_mark_eV": -0.2}, "Ag 4d": {"electrons_per_atom": 9.7, "centre_eV": -5.21, "lower_mark_eV": -5.4, "upper_mark_eV": -5.1}, "N 2p": {"electrons_per_atom": 3.9, "centre_eV": -2.82, "lower_mark_eV": -3.5, "upper_mark_eV": -2.0}}, "states_at_the_fermi_level_per_eV_per_atom": 0.65, "mean_states_per_eV_per_atom_in_ranges_from_the_fermi_level": {"−1.5 to 0 eV": 0.48, "−0.3 to 0 eV": 0.76, "0 to 0.3 eV": 0.69, "0 to 1.5 eV": 0.76}, "shares_at_the_fermi_level_percent": {"La 5d": 72, "La 4f": 6, "N 2p": 5, "Ag 4d": 1, "the rest": 16}, "states_at_the_fermi_level_per_eV_per_atom_of_its_element": {"La 5d": 0.82, "La 4f": 0.074, "Ag 4d": 0.045, "N 2p": 0.1}}, "ground_state": {"method": "r²SCAN", "program": "our DFT code", "energy_above_hull_meV_per_atom": 94, "magnetic_order": "ferromagnetic", "kind_of_order_is_decided_in_this_method": false}, "notes_on_the_results": {"notes": ["Within 1.5 eV of the Fermi level the density of states, per eV and atom and averaged over about 0.1 eV, is highest (1.13) at +1.45 eV. Unaveraged, it is under 0.002, as in a gap or a very light band, from about −1.62 to −1.42 eV.", "The remaining notes are on the crystal's structure and ground state.", "The magnetic order is undecided, since a rougher run with opposed spins, which are slight within the atomic spheres, ended near or below parallel spins and wasn't followed up."]}, "run_times": {"this_property": ["Our DFT code, r²SCAN single point with density of states, 2 runs (14 atoms, 1,620-point k-mesh for the density of states, spin-polarised): 1.9 min (300 k-points) and 6.5 min (900 k-points) on 16 vCPUs."]}}